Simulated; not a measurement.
{"formula": "RbPrCr2O8", "space_group": "P-3m1", "property": "effective masses", "method": {"name": "r²SCAN without spin–orbit coupling or phonons, as the bare bands' conductivity masses, averaged over each edge's carriers at 300 K", "program": "Our DFT code and BoltzTraP2 26.3.1"}, "notes": ["A carrier's mass is the harmonic mean over directions.", "The distance to the next band is the least at one k-point, among the states within 0.1 eV of the edge.", "Real 4f levels, which are left out, can lie within the gap, and then take the place of a band edge.", "The remaining notes are on the crystal's structure and ground state.", "Pr is calculated as trivalent, with its 4f electrons held in the core, so their moment and levels are left out. Its PAW file is pslibrary's, regenerated with an added f projector that was set by agreement with VASP.", "Pr's filled 4f level can really lie above the anions' bands, and narrow the gap greatly.", "The gap in r²SCAN is usually too narrow, unless a real 4f level lies inside it."], "caution": "Some of these results are doubtful; see the notes after them.", "structure": {"cell": {"a": 5.841, "c": 7.961}, "sites": [["Rb", "1a", 0, 0, 0], ["Pr", "1b", 0, 0, 0.5], ["Cr", "2d", "1/3", "2/3", 0.2388], ["O", "2d", "1/3", "2/3", 0.0387], ["O", "6i", 0.1791, 0.8209, 0.3079]], "relaxed_in": "r²SCAN", "starting_structure": "a calculated one from the Alexandria database"}, "values": {"electron_mass_mₑ": 2.2, "electron_masses_by_direction_mₑ": {"in the ab plane": 1.6, "along c": 8.1}, "electron_density_of_states_mass_mₑ": 3.6, "effective_density_of_conduction_states_at_300_K_per_cm3": 1.7e+20, "conduction_bottom_at": "Γ", "distance_to_the_next_conduction_band_eV": 0.0, "hole_mass_mₑ": 4.6, "hole_masses_by_direction_mₑ": {"in the ab plane": 3.2, "along c": 34}, "hole_density_of_states_mass_mₑ": 7.0, "effective_density_of_valence_states_at_300_K_per_cm3": 4.6e+20, "valence_top_at": "Γ", "distance_to_the_next_valence_band_eV": 0.01}, "ground_state": {"method": "r²SCAN", "program": "our DFT code", "energy_above_hull_meV_per_atom": 12, "magnetic_order_without_4f_moments": "none"}, "notes_on_the_results": {"notes": ["Two bands meet at the conduction bottom, to within 5 meV."], "on_the_method": {"known_error": "We have no test on bands as narrow as its holes', whose masses depend strongly on the functional, and whose real carriers often hop as small polarons."}}, "run_times": {"this_property": ["Our DFT code, r²SCAN single point with band energies (12 atoms, 48 k-points, bands at 38 k-points): 14 s on 4 vCPUs (Intel Xeon).", "Our DFT code, r²SCAN single point with band energies, 4 runs (12 atoms, 48 k-points): from 4 s (bands at 184 k-points) to 20 s (bands at 320 k-points) on 16 vCPUs, summing to 47 s.", "BoltzTraP2, band interpolation and Boltzmann transport (12 atoms, 10 bands, 414 irreducible k-points): 6 s on 4 vCPUs (Intel Xeon).", "Together these used 14 vCPU-minutes."]}}